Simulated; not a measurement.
{"formula": "K2AgP", "space_group": "Cmcm", "property": "infrared spectrum", "method": {"name": "r²SCAN+rVV10, from the harmonic vibrations at Γ and the Born charges, with the response to a field in r²SCAN", "program": "dft", "known_error": "In our tests of r²SCAN on 200 measured infrared and Raman lines of 41 crystals, half of the frequencies were within 1.6% and nine in ten within 7%, soft ones worst, but no intensity was compared with a measurement."}, "notes": ["By symmetry, the optical modes are 3Ag + 3B1g + B2g + 2B3g, seen in Raman spectra alone; 3B1u + 4B2u + 3B3u, seen in infrared spectra alone; and 2Au, seen in neither.", "Only a few kinds of bond are examined in naming a mode's motion, so it may also stretch others.", "The lines are at their harmonic, transverse frequencies. Stability away from Γ wasn't calculated. Intensities are areas, averaged over directions and for a mole of the formula as it's written. A relative one has the largest as 100, and is null where symmetry forbids the line. Brackets give the direction of the field that is absorbed. Only the main shares of the kinetic energy are given.", "The remaining notes are on the crystal's structure and ground state.", "The gap in r²SCAN+rVV10 is typically 20 to 30% too narrow, by our tests."], "caution": "Some of these results are doubtful; see the notes after them.", "structure": {"cell": {"a": 9.729, "b": 7.679, "c": 5.873}, "sites": [["K", "8g", 0.1704, 0.3605, 0.25], ["Ag", "4a", 0, 0, 0], ["P", "4c", 0, 0.7458, 0.25]], "relaxed_in": "r²SCAN+rVV10", "starting_structure": "a measured one from the Crystallography Open Database"}, "values": {"infrared_active_lines": 10, "strongest_line_cm-1": 252, "its_intensity_km_per_mol": 216, "total_intensity_km_per_mol": 717, "highest_polar_longitudinal_frequency_cm-1": 328, "lines": [{"frequency_cm-1": 72, "symmetry": "Au", "relative_intensity": null, "raman_active": false, "kinetic_energy": "Ag 100%"}, {"frequency_cm-1": 82, "symmetry": "B1g", "relative_intensity": null, "raman_active": true, "kinetic_energy": "K 89%"}, {"frequency_cm-1": 83, "symmetry": "B1u (∥ c)", "relative_intensity": 15, "raman_active": false, "kinetic_energy": "K 52%, Ag 48%"}, {"frequency_cm-1": 90, "symmetry": "B1u (∥ c)", "relative_intensity": 10, "raman_active": false, "kinetic_energy": "Ag 73%, P 16%"}, {"frequency_cm-1": 90, "symmetry": "B3u (∥ a)", "relative_intensity": 5, "raman_active": false, "kinetic_energy": "K 51%, Ag 42%"}, {"frequency_cm-1": 95, "symmetry": "B2g", "relative_intensity": null, "raman_active": true, "kinetic_energy": "K 100%"}, {"frequency_cm-1": 99, "symmetry": "Au", "relative_intensity": null, "raman_active": false, "kinetic_energy": "K 100%"}, {"frequency_cm-1": 104, "symmetry": "B2u (∥ b)", "relative_intensity": 27, "raman_active": false, "kinetic_energy": "K 60%, Ag 38%"}, {"frequency_cm-1": 104, "symmetry": "Ag", "relative_intensity": null, "raman_active": true, "kinetic_energy": "K 100%"}, {"frequency_cm-1": 110, "symmetry": "B1g", "relative_intensity": null, "raman_active": true, "kinetic_energy": "K 89%"}, {"frequency_cm-1": 116, "symmetry": "B2u (∥ b)", "relative_intensity": 17, "raman_active": false, "kinetic_energy": "Ag 75%"}, {"frequency_cm-1": 121, "symmetry": "B3u (∥ a)", "relative_intensity": 8, "raman_active": false, "kinetic_energy": "K 93%"}, {"frequency_cm-1": 137, "symmetry": "B2u (∥ b)", "relative_intensity": 2, "raman_active": false, "kinetic_energy": "K 92%"}, {"frequency_cm-1": 137, "symmetry": "B3g", "relative_intensity": null, "raman_active": true, "kinetic_energy": "K 99%"}, {"frequency_cm-1": 152, "symmetry": "Ag", "relative_intensity": null, "raman_active": true, "kinetic_energy": "K 99%"}, {"frequency_cm-1": 162, "symmetry": "B1g", "relative_intensity": null, "raman_active": true, "kinetic_energy": "P 78%, K 22%"}, {"frequency_cm-1": 182, "symmetry": "B3u (∥ a)", "relative_intensity": 57, "raman_active": false, "kinetic_energy": "P 79%, K 19%"}, {"frequency_cm-1": 230, "symmetry": "B3g", "relative_intensity": null, "raman_active": true, "kinetic_energy": "P 99%", "motion": "stretches Ag–P"}, {"frequency_cm-1": 252, "symmetry": "B1u (∥ c)", "relative_intensity": 100, "raman_active": false, "kinetic_energy": "P 69%, Ag 30%", "motion": "stretches Ag–P"}, {"frequency_cm-1": 294, "symmetry": "Ag", "relative_intensity": null, "raman_active": true, "kinetic_energy": "P 99%", "motion": "stretches Ag–P"}, {"frequency_cm-1": 301, "symmetry": "B2u (∥ b)", "relative_intensity": 92, "raman_active": false, "kinetic_energy": "P 70%, Ag 29%", "motion": "stretches Ag–P"}]}, "ground_state": {"method": "r²SCAN+rVV10", "program": "dft", "energy_above_hull_meV_per_atom": 0, "magnetic_order": "none"}, "notes_on_the_results": {"notes": ["The second strongest line, at 301 cm⁻¹, is 92% as strong as the strongest, so a small error could make them change places.", "The Born charges, as means over directions and each element's atoms, are 1.07 for K, 0.14 for Ag and −2.28 for P. A line's dipole needn't follow from the mean Born charges, since their principal values run from −0.63 to 1.51 for Ag and from −2.70 to −1.62 for P."]}, "run_times": {"this_property": ["r²SCAN+rVV10 finite-difference Γ-point phonons with their ground state (8 atoms, 72 k-points): 37 s on 16 vCPUs (AMD EPYC).", "r²SCAN DFPT permittivity and Born charges with their ground state (8 atoms, 72 k-points, further k-points of its own for the field's response): 33 s on 16 vCPUs (AMD EPYC).", "Together these used 19 vCPU-minutes."]}}